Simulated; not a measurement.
{"formula": "KCu2NbS4", "space_group": "Ama2", "property": "orbital make-up of the electronic states", "method": {"name": "r²SCAN, with Löwdin's projections of the states", "program": "our DFT code", "known_error": "In our tests on 61 crystals, our DFT code and VASP agreed within 0.05 eV on a centre and 1 point on a share nine times in ten, but another choice of orbitals often changes a share by 10 to 60% of itself, and typically moves a centre by 0.1 eV, or by 0.3 for an early metal's d and 0.7 for a metal's p."}, "notes": ["Our DFT code projects the states on free atoms' orbitals, made orthogonal by Löwdin's method, and our own script averages over energy, so counts and shares are approximate.", "A shell's centre is the mean energy of the middle 80% of its filled states, over all its element's atoms, and its marks are the means around their 10% and 90% points. Its count includes its share of the bonds, so a formally empty shell has one too.", "Energies are from the valence-band top, and states are counted down to −12 eV, or −17 for K 3p, Nb 4d and S 3p. A shell may have gaps between its marks, so its centre is a mean and needn't be a level. Weight in a distant band can pull a mark far out, and the centre too.", "The shares of the highest filled and the lowest empty state are means over any states that are degenerate with them. Those within 0.3 eV can differ, since a flatter band nearby can outweigh that state.", "The rest of the states lies in shells that aren't named, such as most elements' outer s, or in no orbital, as between the atoms. Most metals' empty p shells aren't projected on, so their neighbours' counts and shares take in part of that weight.", "The remaining notes are on the crystal's structure and ground state.", "r²SCAN puts Cu's and Ag's filled d levels too high, so such a compound's gap is typically 0.6 to 1.1 eV too narrow, and can close."], "structure": {"cell": {"a": 7.448, "b": 18.413, "c": 5.502}, "sites": [["K", "4b", 0.25, 0.1787, 0], ["Cu", "4a", 0, 0, 0.272], ["Cu", "4b", 0.25, 0.3957, 0.2525], ["Nb", "4b", 0.25, 0.3887, 0.7524], ["S", "4b", 0.25, 0.2917, 0.4938], ["S", "4b", 0.25, 0.494, 0.5174], ["S", "8c", -0.0007, 0.1053, 0.4992]], "relaxed_in": "r²SCAN", "starting_structure": "a calculated one from the Materials Project"}, "values": {"filled_shells": {"K 3p": {"electrons_per_atom": 6.0, "centre_eV": -13.99, "lower_mark_eV": -14.1, "upper_mark_eV": -13.9}, "Cu 3d": {"electrons_per_atom": 9.6, "centre_eV": -2.17, "lower_mark_eV": -4.0, "upper_mark_eV": -0.8}, "Nb 4d": {"electrons_per_atom": 4.1, "centre_eV": null, "lower_mark_eV": null, "upper_mark_eV": -1.3}, "S 3p": {"electrons_per_atom": 4.7, "centre_eV": -3.08, "lower_mark_eV": -4.9, "upper_mark_eV": -0.7}}, "shares_within_0.3_eV_of_the_valence_band_top_percent": {"S 3p": 55, "Cu 3d": 41, "Nb 4d": 2, "the rest": 2}, "shares_within_0.3_eV_of_the_conduction_band_bottom_percent": {"Nb 4d": 53, "S 3p": 29, "Cu 3d": 7, "the rest": 11}, "shares_of_the_highest_filled_state_percent": {"S 3p": 56, "Cu 3d": 39, "Nb 4d": 4, "the rest": 1}, "shares_of_the_lowest_empty_state_percent": {"Nb 4d": 49, "S 3p": 29, "Cu 3d": 8, "the rest": 14}}, "ground_state": {"method": "r²SCAN", "program": "our DFT code", "energy_above_hull_meV_per_atom": 0, "magnetic_order": "none"}, "notes_on_the_results": {"notes": ["Part of Nb 4d lies far down, among the s bands, which pull its lower mark down to −9.0 eV, and can pull its centre too, which comes out at −3.45 eV, so neither is given as a value.", "The highest energy at which K 3p holds most of the states is −13.90 eV, and the next band begins 0.05 eV above that."]}, "run_times": {"this_property": ["Our DFT code, r²SCAN single point with density of states (16 atoms, 100 k-points, 968-point k-mesh for the density of states): 81 s on 16 vCPUs (AMD EPYC)."]}}